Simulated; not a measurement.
{"formula": "Gd2(C3H2O6)3·6H2O", "space_group": "R32", "property": "surface energy and band edges", "of": {"face": "(0 0 0 1)", "termination": "3 H, with 3 H at 0.11 Å, 3 O at 0.55 Å and Gd at 2.21 Å beneath it as cut"}, "method": {"name": "r²SCAN+rVV10 on a slab, with HSE06 for the band edges that are marked so", "program": "dft", "known_error": "Magnets with a gap are untested, and on ten faces of other crystals ionisation energies were on average 0.8 eV too low in r²SCAN and 0.4 eV off in HSE06, and up to 1.7 and 1.1 too low."}, "notes": ["The slab was started in the crystal's magnetic order, and no other was tried at the face.", "The band edges are the crystal's own, and leave out the face's states in the gap.", "Layers, chains or molecules can stay where the learned potential left them, with forces under the limit, so the outer atoms' moves are unsure.", "The moments are sizes, for each element's outermost atoms, however deep those lie. Each is within a sphere whose radius is about 0.4 of its atom's shortest bond, so a change in that bond at the face changes the value by that alone.", "The cut isn't flat, but goes round some atoms.", "The cut breaks only hydrogen bonds, 15.0 H···O (1.68 to 1.93 Å) per nm², for the two new faces together.", "The slab's atoms weren't shaken in DFT, so any distortion that orders the orbitals at the face may have been missed. In our tests with a U on six faces whose ions have a choice of orbitals, shaking lowered two surface energies, by 12 and 23%.", "The slab is bare and stoichiometric. A learned potential (PET-OMat, with Tb for Gd) chose its cut and starting positions, from which r²SCAN+rVV10 relaxed it, with its middle held. A reconstruction may have been missed.", "The remaining notes are on the crystal's structure and ground state.", "The gap in r²SCAN+rVV10 is typically 20 to 30% too narrow, by our tests.", "r²SCAN+rVV10 can choose the wrong magnetic order, or give one to a crystal that really has none."], "caution": "The crystal's structure or ground state is in some doubt; see the notes after the results.", "structure": {"cell": {"a": 9.603, "c": 20.414}, "sites": [["Gd", "6c", 0, 0, 0.2322], ["H", "18f", 0.0282, 0.835, 0.6447], ["H", "18f", 0.0707, 0.5646, 0.7907], ["H", "18f", 0.0868, 0.8424, 0.8704], ["C", "9d", 0.4648, 0, 0], ["C", "18f", 0.0221, 0.3785, 0.0604], ["O", "18f", 0.0133, 0.8317, 0.151], ["O", "18f", 0.0377, 0.2702, 0.7613], ["O", "18f", 0.058, 0.4903, 0.2641], ["O", "18f", 0.0541, 0.856, 0.3193]], "relaxed_in": "r²SCAN+rVV10", "starting_structure": "a measured one from the Crystallography Open Database", "slab": {"atoms": 159, "thickness_A": 20.4, "surface_cell": {"a": 9.6, "b": 9.6, "gamma": 120.0}}}, "values": {"surface_energy_J_per_m2": 0.37, "cleavage_energy_meV_per_A2": 46.1, "ionisation_energy_eV": 6.31, "electron_affinity_eV": 1.93, "ionisation_energy_hse06_eV": 7.15, "electron_affinity_hse06_eV": 1.32, "gap_at_face_eV": 4.21, "empty_surface_states_below_conduction_bottom_eV": 0.17, "tensile_surface_stress_averaged_over_directions_N_per_m": 0.4, "outer_atoms_move_out_from_slab_middle_A": {"H": -0.72}, "moment_within_spheres_of_topmost_atoms_μB": {"Gd": 6.9}, "their_moment_within_spheres_in_the_crystal_μB": {"Gd": 6.89}}, "ground_state": {"method": "r²SCAN+rVV10", "program": "dft", "energy_above_hull_meV_per_atom": 65, "magnetic_order": "ferromagnetic", "kind_of_order_is_decided_in_this_method": false}, "notes_on_the_results": {"notes": ["Another cut of this face gives 0.39 J/m², as the mean of its two sides.", "The remaining notes are on the crystal's structure and ground state.", "The magnetic order is undecided, since the lowest states are too close to rank with confidence.", "The gap depends on the order: in r²SCAN+rVV10 and on the same k-points, another state, with opposed spins and no net moment, has a gap that is 0.06 eV wider."]}, "run_times": {"this_property": ["The learned potential PET-OMat, first guess at the structure, which DFT may not use (53 atoms): 14 s on 4 vCPUs (Intel Xeon).", "The learned potential PET-OMat, screening and relaxations of candidate slabs, 6 runs: from 8 s (at most 96 atoms) to 17 min (at most 200 atoms, 8 faces) on 16 vCPUs, summing to 36 min.", "r²SCAN+rVV10 single point, 22 runs (spin-polarised): from 19 s (106 atoms, 4 k-points, cell with vacuum) to 18 min (159 atoms, 42 k-points, cell with vacuum) on 16 vCPUs, summing to 81 min.", "r²SCAN+rVV10 single point (265 atoms, 24 k-points, spin-polarised, cell with vacuum): 33 min on 32 vCPUs (Intel Xeon).", "r²SCAN+rVV10 relaxation in a fixed cell, 8 runs (spin-polarised, cell with vacuum): from 52 s (106 atoms, 4 k-points, 9 steps) to 26 min (159 atoms, 2 k-points, 39 steps) on 16 vCPUs, summing to 51 min.", "r²SCAN+rVV10 single point with band energies, 5 runs (spin-polarised): from 9 s (53 atoms, 16 k-points, bands at 1 k-point) to 14 min (265 atoms, 6 k-points, bands at 14 k-points, cell with vacuum) on 16 vCPUs, summing to 25 min.", "HSE06 single point with band energies (53 atoms, 16 k-points, bands at 2 k-points, spin-polarised): 3.5 min on 16 vCPUs (Intel Xeon).", "HSE06 single point, 3 runs (106 atoms, 4 k-points, spin-polarised, cell with vacuum): 2.9 to 3.8 min each on 16 vCPUs (AMD EPYC), summing to 10 min.", "Together these used 73 vCPU-hours.", "These runs were for 6 cuts of its faces together."]}}